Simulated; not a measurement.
{"formula": "Na2CO3", "space_group": "C2/m", "property": "refractive index and optical absorption", "method": {"name": "r²SCAN by independent particles, moved to HSE06's gap, without excitons, local fields, phonons or spin–orbit coupling", "program": "dft", "known_error": "In our tests on 54 crystals with direct gaps over 1.2 eV, it missed the refractive index measured below the gap by 3% on average, while Abbe numbers were about a quarter too high, and absorption near the edge was often only half the measured."}, "notes": ["Local fields, which are strong in a molecule or a molecular ion, would lower the index most along its bonds, and can halve the birefringence, though they hardly changed a carbonate's.", "The onsets share the error of HSE06's gap. In our tests on 19 crystals other than halides to which it gave over 6 eV, HSE06 missed the measured gap, mostly an edge of absorption, by 0.65 eV on average, and was usually too narrow.", "The remaining notes are on the crystal's structure and ground state.", "The gap in r²SCAN is typically 20 to 30% too narrow, by our tests."], "values": {"refractive_index_at_long_wavelengths": 1.52, "electronic_permittivity": 2.32, "refractive_index_at_589_nm": 1.54, "refractive_index_at_589_nm_by_polarisation": {"at 37° from c": 1.43, "along b": 1.58, "at 24° from a": 1.59}, "birefringence_at_long_wavelengths": 0.158, "birefringence_at_589_nm": 0.166, "abbe_number": 64, "onset_of_direct_absorption_at_1_per_μm_eV": 7.23, "onset_above_band_gap_eV": 1.22, "onset_of_direct_absorption_at_10_per_μm_eV": 8.29, "direct_absorption_at_589_nm_per_μm": 0, "efficiency_of_an_ideal_solar_cell_0.5_μm_thick_by_direct_absorption_percent": 0.0}, "measured": ["Measured: refractive index 1.535 (powder)."], "structure": {"cell": {"a": 8.813, "b": 5.276, "c": 5.949, "beta": 103.11}, "sites": [["Na", "2a", 0, 0, 0], ["Na", "2c", 0, 0, 0.5], ["Na", "4i", 0.3312, 0, 0.2603], ["C", "4i", 0.3361, 0, 0.7504], ["O", "4i", 0.2125, 0, 0.8312], ["O", "8j", 0.1017, 0.2892, 0.2914]], "relaxed_in": "r²SCAN", "starting_structure": "a calculated one from the Materials Project"}, "ground_state": {"method": "r²SCAN", "program": "dft", "energy_above_hull_meV_per_atom": 0, "magnetic_order": "none"}, "notes_on_the_results": {"notes": ["Every transition is moved up by 1.18 eV, which makes the least direct gap 6.06 eV, as in HSE06. The band gap in HSE06 is 6.01 eV, and without phonons nothing is absorbed between the two.", "The transition across r²SCAN's least direct gap, at Γ, is forbidden or nearly so: its Kane energy 2|p|²/m is under 0.01 eV. The first transition at that point whose mean Kane energy is 1 eV or more lies 1.51 eV higher.", "Direct absorption that is under 1 per μm, but can still matter in a thick piece, begins at the least direct gap of 6.06 eV.", "Some polarisation reaches 1 per μm at 6.89 eV, and at 7.78 eV all of them do, a spread of 0.89 eV. The first polarisation lies along b and the last at 30° from c, 90° apart. In between, the strongest absorption falls back to 1.1 per μm, at 7.00 eV.", "Up to 13 eV, the mean ε₂, smoothed, has a peak of 5.7 at 9.1 eV."]}, "run_times": {"this_property": ["HSE06 single point with band energies (12 atoms, 48 k-points, bands at 3 k-points): 13 s on 16 vCPUs (AMD EPYC).", "r²SCAN single point with independent-particle optics, 2 runs (12 atoms, 144 k-points): 11 s (1 k-point for the optics, 22 empty bands) and 1.9 min (32 empty bands) on 4 vCPUs (AMD EPYC).", "Together these used 12 vCPU-minutes."]}}